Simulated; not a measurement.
{"formula": "CdAl2Se4", "space_group": "Fd-3m", "property": "orbital make-up of the electronic states", "method": {"name": "r²SCAN, with Löwdin's projections of the states", "program": "our DFT code", "known_error": "In our tests on 61 crystals, our DFT code and VASP agreed within 0.05 eV on a centre and 1 point on a share nine times in ten, but another choice of orbitals often changes a share by 10 to 60% of itself, and typically moves a centre by 0.1 eV, or by 0.3 for an early metal's d and 0.7 for a metal's p."}, "notes": ["Our DFT code projects the states on free atoms' orbitals, made orthogonal by Löwdin's method, and our own script averages over energy, so counts and shares are approximate.", "A shell's centre is the mean energy of the middle 80% of its filled states, over all its element's atoms, and its marks are the means around their 10% and 90% points. Its count includes its share of the bonds, so a formally empty shell has one too.", "In our tests against measurement (in arXiv:1505.05245 and arXiv:2007.11150), r²SCAN put the d states of Zn and Cd 1.6 to 3.2 eV too high.", "Energies are from the valence-band top, and states are counted down to −17 eV. A shell may have gaps between its marks, so its centre is a mean and needn't be a level. Weight in a distant band can pull a mark far out, and the centre too.", "The shares of the highest filled and the lowest empty state are means over any states that are degenerate with them. Those within 0.3 eV can differ, since a flatter band nearby can outweigh that state.", "These states are calculated without spin–orbit coupling, which would split Se 4p.", "The remaining notes are on the crystal's structure and ground state.", "A real form can lie above another if it is made at high pressure or temperature. DFT can also misrank two forms, as r²SCAN puts rutile above anatase, and hcp Co above bcc.", "The gap in r²SCAN is typically 20 to 30% too narrow, by our tests."], "caution": "Some of these results are doubtful; see the notes after them.", "structure": {"origin_choice": 2, "cell": {"a": 10.865}, "sites": [["Cd", "8a", 0.125, 0.125, 0.125], ["Al", "16d", 0.5, 0.5, 0.5], ["Se", "32e", 0.2636, 0.2636, 0.2636]], "relaxed_in": "r²SCAN", "starting_structure": "a calculated one from the Materials Project"}, "values": {"filled_shells": {"Cd 4d": {"electrons_per_atom": 10.0, "centre_eV": -7.97, "lower_mark_eV": -8.1, "upper_mark_eV": -7.7}, "Al 3p": {"electrons_per_atom": 1.7, "centre_eV": null, "lower_mark_eV": null, "upper_mark_eV": -1.4}, "Se 4p": {"electrons_per_atom": 4.7, "centre_eV": -2.24, "lower_mark_eV": -5.1, "upper_mark_eV": -0.5}}, "shares_within_0.3_eV_of_the_valence_band_top_percent": {"Se 4p": 92, "Al 3p": 4, "Cd 4d": 2, "the rest": 3}, "shares_within_0.3_eV_of_the_conduction_band_bottom_percent": {"Se 4p": 21, "Al 3p": 1, "the rest": 78}, "shares_of_the_highest_filled_state_percent": {"Se 4p": 92, "Al 3p": 5, "Cd 4d": 2, "the rest": 2}, "shares_of_the_lowest_empty_state_percent": {"Se 4p": 1, "the rest": 99}}, "ground_state": {"method": "r²SCAN", "program": "our DFT code", "energy_above_hull_meV_per_atom": 58, "magnetic_order": "none"}, "notes_on_the_results": {"notes": ["Part of Al 3p lies far down, among the s bands, which pull its lower mark down to −13.0 eV, and can pull its centre too, which comes out at −5.85 eV, so neither is given as a value.", "The rest of the states lies in shells that aren't named, such as most elements' outer s, or in no orbital, as between the atoms. At the conduction-band bottom it is so large that the named shells are a poor description. Most metals' empty p shells aren't projected on, so their neighbours' counts and shares take in part of that weight.", "The remaining notes are on the crystal's structure and ground state.", "The crystal lies 58 meV per atom above another structure of this formula, a measured one (COD 1537367) in space group I-4."]}, "run_times": {"this_property": ["Our DFT code, r²SCAN single point with density of states (14 atoms, 4×4×4 k-mesh, 9×9×9 k-mesh for the density of states): 11 s on 16 vCPUs (AMD EPYC)."]}}